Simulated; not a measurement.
{"series": "Capture at the (+3/+2) level of v_N in wurtzite GaN, alone and with a neighbouring defect", "what_changes": "the neighbour", "about": "These values are gathered from the members' own records, and the series may have further members that aren't given here. A pair of members is compared in the methods that have both. The methods disagree on it if two put it in opposite orders, each by more than any stated margin, and it's otherwise too close to tell if one is within that margin. Signs are counted likewise. A percentage is null where the mean size is within the margin. Agreement between methods doesn't show that they're right.", "quantities": [{"quantity": "the level above the valence band, in eV", "methods_and_checks": ["DFT, in supercells of 120 to 224 sites, with the screened hybrid HSE06, r²SCAN with 1/ε∞ of exact exchange (DD-r²SCAN), the middle-range hybrid HISS and plain r²SCAN. Each has its own band edges and its own curves, along the line between the two charges' minima. A small v is a vacancy. HSE06's levels passed their lab check, missing 55 measured ones, mostly in Si, Ge and GaN, by 0.13 eV on average (10% of the gap), while HISS's and r²SCAN's failed it. HSE06's differences within a host missed by 0.14 eV, nearly their own mean size, its only three in oxides were about 0.4 eV too shallow, and no gate oxide or silicon nitride was checked."], "members": [{"member": "v_N", "note": "+2 is never the stable charge. It's outside the gap in r²SCAN.", "HSE06": 0.49, "HISS": 0.93}, {"member": "v_Ga–v_N", "note": "Its own record has further notes. It's outside the gap in r²SCAN.", "DD-r²SCAN": 0.43, "HISS": 0.63, "r²SCAN": -0.48}, {"member": "B_Ga–v_N", "note": "+2 is never the stable charge.", "HSE06": 0.89, "DD-r²SCAN": 1.09, "HISS": 1.35, "r²SCAN": 0.27}, {"member": "Al_Ga–v_N", "note": "+2 is never the stable charge. Its own record has further notes.", "HSE06": 0.63, "DD-r²SCAN": 0.84, "HISS": 1.07, "r²SCAN": 0.02}, {"member": "P_N–v_N", "note": "+2 is never the stable charge. It's outside the gap in r²SCAN.", "HSE06": 0.5, "DD-r²SCAN": 0.71, "HISS": 0.95, "r²SCAN": -0.09}, {"member": "Mn_Ga–v_N", "note": "Its own record has further notes. It's outside the gap in r²SCAN.", "HSE06": 0.4, "HISS": 0.85, "r²SCAN": -0.24}, {"member": "As_N–v_N", "note": "+2 is never the stable charge. Its own record has further notes. It's outside the gap in r²SCAN.", "HSE06": 0.55, "DD-r²SCAN": 0.76, "HISS": 1.0, "r²SCAN": -0.05}, {"member": "In_Ga–v_N", "note": "It's outside the gap in r²SCAN.", "HSE06": 0.06, "DD-r²SCAN": 0.25, "HISS": 0.46, "r²SCAN": -0.52}]}, {"quantity": "the mean of the two charges' relaxation energies, in eV", "methods_and_checks": ["DFT, in supercells of 120 to 224 sites, with the screened hybrid HSE06, r²SCAN with 1/ε∞ of exact exchange (DD-r²SCAN), the middle-range hybrid HISS and plain r²SCAN. Each has its own band edges and its own curves, along the line between the two charges' minima. A small v is a vacancy. These missed their lab check: 20 in HSE06, mostly in GaN, were too large by 0.17 eV on average (53% of their mean), as an offset and not a factor, though changes within a host were good to 28%."], "members": [{"member": "v_N", "note": "+2 is never the stable charge.", "HSE06": 0.9, "DD-r²SCAN": 0.91, "HISS": 0.96, "r²SCAN": 0.8}, {"member": "v_Ga–v_N", "note": "Its own record has further notes. In HSE06, DD-r²SCAN and HISS v_Ga–v_N(+2) changes its electronic state on the way to the conduction band, probably as its remaining hole hops to the carrier's atom.", "DD-r²SCAN": 0.58, "HISS": 0.72, "r²SCAN": 0.34}, {"member": "B_Ga–v_N", "note": "+2 is never the stable charge.", "HSE06": 1.02, "DD-r²SCAN": 1.03, "HISS": 1.08, "r²SCAN": 0.93}, {"member": "Al_Ga–v_N", "note": "+2 is never the stable charge. Its own record has further notes.", "HSE06": 0.98, "DD-r²SCAN": 0.99, "HISS": 1.04, "r²SCAN": 0.89}, {"member": "P_N–v_N", "note": "+2 is never the stable charge.", "HSE06": 0.87, "DD-r²SCAN": 0.89, "HISS": 0.94, "r²SCAN": 0.78}, {"member": "Mn_Ga–v_N", "note": "Its own record has further notes. r²SCAN's rests on an extended curve.", "HSE06": 0.79, "DD-r²SCAN": 0.81, "HISS": 0.86, "r²SCAN": 0.69}, {"member": "As_N–v_N", "note": "+2 is never the stable charge. Its own record has further notes.", "HSE06": 0.86, "DD-r²SCAN": 0.89, "HISS": 0.94, "r²SCAN": 0.78}, {"member": "In_Ga–v_N", "note": "r²SCAN's rests on an extended curve.", "HSE06": 0.83, "DD-r²SCAN": 0.84, "HISS": 0.93}]}, {"quantity": "the classical barrier to capturing an electron, in eV, where the level is in the gap and the curves give one under 2.5", "methods_and_checks": ["DFT, in supercells of 120 to 224 sites, with the screened hybrid HSE06, r²SCAN with 1/ε∞ of exact exchange (DD-r²SCAN), the middle-range hybrid HISS and plain r²SCAN. Each has its own band edges and its own curves, along the line between the two charges' minima. A small v is a vacancy. These missed their lab check: half of 16 in HSE06 were 0.12 to 2.3 eV where the measured activation energy is under 0.09, so a high one doesn't show that the real capture is slow."], "members": [{"member": "v_N", "note": "+2 is never the stable charge. HSE06's, DD-r²SCAN's and HISS's rest on an extended curve."}, {"member": "v_Ga–v_N", "note": "Its own record has further notes. HSE06's is over 2.5. In HSE06 v_Ga–v_N(+2) changes its electronic state on the way to the conduction band, probably as its remaining hole hops to the carrier's atom."}, {"member": "B_Ga–v_N", "note": "+2 is never the stable charge. HSE06's, DD-r²SCAN's, HISS's and r²SCAN's rest on an extended curve."}, {"member": "Al_Ga–v_N", "note": "+2 is never the stable charge. Its own record has further notes. HSE06's, DD-r²SCAN's, HISS's and r²SCAN's rest on an extended curve."}, {"member": "P_N–v_N", "note": "+2 is never the stable charge. HSE06's and DD-r²SCAN's rest on an extended curve."}, {"member": "Mn_Ga–v_N", "note": "Its own record has further notes. HSE06's rests on an extended curve."}, {"member": "As_N–v_N", "note": "+2 is never the stable charge. Its own record has further notes. HSE06's and DD-r²SCAN's rest on an extended curve."}, {"member": "In_Ga–v_N", "note": "HSE06's, DD-r²SCAN's and HISS's rest on an extended curve."}]}, {"quantity": "the classical barrier to capturing a hole, in eV, where the level is in the gap and the curves give one under 2.5", "methods_and_checks": ["DFT, in supercells of 120 to 224 sites, with the screened hybrid HSE06, r²SCAN with 1/ε∞ of exact exchange (DD-r²SCAN), the middle-range hybrid HISS and plain r²SCAN. Each has its own band edges and its own curves, along the line between the two charges' minima. A small v is a vacancy. These missed their lab check: half of 16 in HSE06 were 0.12 to 2.3 eV where the measured activation energy is under 0.09, so a high one doesn't show that the real capture is slow."], "members": [{"member": "v_N", "note": "+2 is never the stable charge.", "HSE06": 0.04, "DD-r²SCAN": 0.01, "HISS": 0.0}, {"member": "v_Ga–v_N", "note": "Its own record has further notes.", "HSE06": 0.09, "DD-r²SCAN": 0.02, "HISS": 0.0}, {"member": "B_Ga–v_N", "note": "+2 is never the stable charge.", "HSE06": 0.0, "DD-r²SCAN": 0.0, "HISS": 0.02}, {"member": "Al_Ga–v_N", "note": "+2 is never the stable charge. Its own record has further notes.", "HSE06": 0.03, "DD-r²SCAN": 0.0, "HISS": 0.0}, {"member": "P_N–v_N", "note": "+2 is never the stable charge.", "HSE06": 0.04, "DD-r²SCAN": 0.01, "HISS": 0.0}, {"member": "Mn_Ga–v_N", "note": "Its own record has further notes.", "HSE06": 0.05, "DD-r²SCAN": 0.01, "HISS": 0.0}, {"member": "As_N–v_N", "note": "+2 is never the stable charge. Its own record has further notes.", "HSE06": 0.02, "DD-r²SCAN": 0.0, "HISS": 0.0}, {"member": "In_Ga–v_N", "HISS": 0.05}]}]}